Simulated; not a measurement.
{"material": "NiSi on N-terminated diamond(001)", "family": "contacts to diamond", "design": {"semiconductor": "diamond", "face": "(001)", "contact": "NiSi", "termination": "N"}, "name": "NiSi on N-terminated diamond(001)", "semiconductor": "diamond", "semiconductor_face": "(001)", "contact": "NiSi", "contact_structure": "MnP type", "contact_space_group": "Pnma", "spin": "none, so any magnetic order is left out", "terminating_element": "N", "segregated_element": null, "method": "Periodic cells of alternating semiconductor and contact, each with two interfaces and its own orientation of the contact, which takes the strain. The learned potential PET-MAD chose each cell's endings and arrangement. Our DFT code then relaxed all but the semiconductor's middle in r²SCAN (PAW, 480 eV). A barrier joins r²SCAN's Fermi level to the bulk's HSE06 band edges through the electrostatic potential in that middle, with spin–orbit coupling in the valence edge. It and the interface energy are means of the cell's two interfaces. The interface energy is against the bulk semiconductor and the strained contact, whose strain energy is the learned potential's, at the chemical potentials given, which are in the middle of any range that is left free, and against the pure element for any added atoms. That with no reservoir has each cell at the potentials that favour it least, of those that the two crystals allow. A relaxation has settled once its forces are under 0.12 eV/Å and the next step promises under 0.03 eV, or once they are under 0.35 eV/Å and two steps have gained under 0.03 eV.", "check_against_measurements": {"summary": "This method failed its comparison with measurements on such contacts. Against published hole barriers of 38 contacts on bare or terminated diamond, it was 0.62 eV off (root mean square), and 0.31 eV too high on average. The difference between two contacts or terminations was 0.66 eV off, which ties with the 0.67 eV of predicting none. Compounds and interface energies are unchecked. That comparison came before terminated faces were made to keep their order, and a rerun of most of those cases was no better. The calculated gap is 5.30 eV, against a measured 5.47 (as quoted by Baumann and Nemanich, Journal of Applied Physics 83, 2072, 1998). So these values are this method's, and aren't known to be a real contact's.", "properties": {}}, "notes": ["every interface is clean and at 0 K; the search lets the outer 3 to 4 Å of each crystal mix, which for a reactive metal can take up most or all of the contact, as that may be only 11 Å thick", "the search is short and can miss the lowest arrangement, and the barriers have no image lowering or band bending", "the k-mesh is shifted to leave out the zone's centre, so states at a band's very edge aren't sampled; a negative barrier means that the Fermi level lies in the band, and its size is rough", "VASP supplied the band edges' small steps from the k-mesh to the true extrema, and the spin–orbit shift", "each face has one terminating atom for each of its outer atoms, and the search favoured arrangements that keep that layer on it under the contact"], "electron_barrier_eV": 3.04, "hole_barrier_eV": 2.26, "hse06_band_gap_eV": 5.3, "interface_energy_J_per_m2": 3.24, "interface_energy_with_no_reservoir_J_per_m2": 3.46, "values_are": "means over the cells", "cells_without_a_result": 0, "barrier_standard_error_eV": 0.19, "barrier_standard_error_is": "from these cells' scatter", "chemical_potentials_against_the_elements_eV": {"C": 0.0, "Ni": -0.48, "Si": -0.48}, "cells": [{"contact_face": "(101)", "contact_strains_percent": [6.4, -5.8], "area_angstrom2": 50.7, "formula": "C160N16Ni32Si32", "electron_barrier_eV": 2.85, "hole_barrier_eV": 2.45, "interface_energy_J_per_m2": 3.15, "rough_electron_barriers_at_the_semiconductors_upper_and_lower_faces_from_the_field_in_its_middle_eV": [2.79, 2.91], "k_mesh": [4, 4, 1], "largest_force_eV_per_angstrom": 0.184, "relaxation_settled": true, "thickest_mixed_layer_angstrom": 0.0, "contact_atoms": 64, "contact_atoms_over_3.6_angstrom_from_the_semiconductors": 48, "structure_from_the_learned_potential": {"lattice_angstrom": [[5.035, 5.035, 0.0], [-5.035, 5.035, 0.0], [-0.016, -3.652, 34.569]], "species": ["Si", "Si", "Si", "Si", "Ni", "Ni", "Ni", "Ni", "Ni", "Ni", "Ni", "Si", "Ni", "Si", "Si", "Si", "N", "N", "N", "N", "N", "N", "N", "N", "C", "C", "C", "C", "C", "C", "C", "C", "C", "C", "C", "C", "C", "C", "C", "C", "C", "C", "C", "C", "C", "C", "C", "C", "C", "C", "C", "C", "C", "C", "C", "C", "C", "C", "C", "C", "C", "C", "C", "C", "C", "C", "C", "C", "C", "C", "C", "C", "C", "C", "C", "C", "C", "C", "C", "C", "C", "C", "C", "C", "C", "C", "C", "C", "C", "C", "C", "C", "C", "C", "C", "C", "C", "C", "C", "C", "C", "C", "C", "C", "C", "C", "C", "C", "C", "C", "C", "C", "C", "C", "C", "C", "C", "C", "C", "C", "C", "C", "C", "C", "C", "C", "C", "C", "C", "C", "C", "C", "C", "C", "C", "C", "C", "C", "C", "C", "C", "C", "C", "C", "C", "C", "C", "C", "C", "C", "C", "C", "C", "C", "C", "C", "C", "C", "C", "C", "C", "C", "C", "C", "C", "C", "C", "C", "C", "C", "C", "C", "C", "C", "C", "C", "C", "C", "C", "C", "C", "C", "C", "C", "N", "N", "N", "N", "N", "N", "N", "N", "Si", "Si", "Ni", "Ni", "Si", "Si", "Ni", "Ni", "Ni", "Ni", "Ni", "Ni", "Si", "Si", "Si", "Si", "Si", "Si", "Si", "Si", "Ni", "Ni", "Ni", "Ni", "Ni", "Ni", "Ni", "Ni", "Si", "Si", "Si", "Si", "Si", "Si", "Si", "Si", "Ni", "Ni", "Ni", "Ni", "Ni", "Ni", "Ni", "Ni", "Si", "Si", "Si", "Si"], "cartesian_positions_angstrom": [[1.176, 5.021, -14.649], [-1.394, 2.53, -14.635], [3.164, 3.161, -14.096], [-4.524, 5.47, -14.018], [0.78, 2.873, -13.965], [3.352, 5.405, -13.861], [-0.232, 6.477, -13.752], [-2.927, 3.877, -13.662], [-2.633, 6.239, -13.294], [-1.272, 2.57, -12.278], [1.253, 5.036, -12.267], [1.233, 7.454, -12.068], [-1.245, 7.69, -12.026], [-1.391, 4.935, -11.987], [1.301, 2.638, -11.881], [3.827, 4.929, -11.836], [-0.022, 5.029, -10.685], [2.498, 7.536, -10.673], [0.007, 2.5, -10.659], [2.517, 5.032, -10.628], [0.043, 7.578, -10.619], [-5.009, 5.036, -10.612], [-2.508, 5.034, -10.595], [2.52, 2.544, -10.583], [-0.007, 3.78, -9.801], [0.004, 6.297, -9.801], [0.009, 1.239, -9.795], [2.521, 6.298, -9.796], [-2.524, 3.792, -9.798], [0.022, 8.831, -9.768], [-2.517, 6.265, -9.771], [2.521, 3.788, -9.747], [-1.263, 3.766, -8.903], [-1.248, 1.274, -8.899], [1.262, 6.287, -8.904], [-1.256, 6.303, -8.9], [-3.777, 6.296, -8.884], [-3.767, 3.78, -8.883], [1.257, 3.781, -8.893], [-1.247, 8.805, -8.877], [3.783, 5.041, -8.011], [-1.26, 2.52, -8.004], [1.253, 2.52, -7.998], [-1.256, 5.037, -8.015], [1.26, 7.551, -8.008], [1.255, 5.034, -8.008], [-3.777, 5.038, -8.001], [-1.25, 7.548, -7.995], [-2.518, 2.519, -7.111], [2.522, 5.035, -7.12], [-0.005, 2.512, -7.108], [-2.515, 5.032, -7.12], [0.0, 10.074, -7.112], [0.0, 5.041, -7.118], [0.008, 7.559, -7.108], [2.521, 2.518, -7.113], [-2.512, 3.778, -6.22], [0.003, 3.78, -6.231], [2.515, 6.292, -6.229], [-2.51, 6.291, -6.229], [-0.002, 6.298, -6.226], [0.002, 8.818, -6.218], [0.002, 1.256, -6.217], [2.513, 3.779, -6.227], [1.259, 6.295, -5.338], [1.256, 3.774, -5.334], [3.774, 6.294, -5.338], [-1.261, 8.814, -5.339], [-1.25, 3.775, -5.336], [1.267, 1.26, -5.34], [-1.258, 6.299, -5.335], [-3.773, 3.78, -5.334], [-1.259, 2.515, -4.448], [1.259, 7.553, -4.448], [-1.259, 5.037, -4.45], [1.259, 5.036, -4.448], [3.776, 5.036, -4.449], [-3.775, 5.04, -4.449], [-1.259, 7.559, -4.447], [1.26, 2.515, -4.447], [0.0, 0.0, -3.561], [0.0, 2.518, -3.561], [-2.518, 2.518, -3.561], [-2.518, 5.036, -3.561], [2.518, 2.518, -3.561], [2.518, 5.036, -3.561], [0.0, 5.036, -3.561], [0.0, 7.553, -3.561], [0.0, 1.259, -2.67], [0.0, 3.777, -2.67], [-2.518, 3.777, -2.67], [-2.518, 6.294, -2.67], [2.518, 3.777, -2.67], [2.518, 6.294, -2.67], [0.0, 6.294, -2.67], [0.0, 8.812, -2.67], [-3.777, 3.777, -1.78], [1.259, 1.259, -1.78], [-1.259, 1.259, -1.78], [-1.259, 3.777, -1.78], [-1.259, 6.294, -1.78], [3.777, 3.777, -1.78], [1.259, 3.777, -1.78], [1.259, 6.294, -1.78], [-3.777, 5.036, -0.89], [1.259, 2.518, -0.89], [-1.259, 2.518, -0.89], [-1.259, 5.036, -0.89], [-1.259, 7.553, -0.89], [3.777, 5.036, -0.89], [1.259, 5.036, -0.89], [1.259, 7.553, -0.89], [-2.518, 2.518, 0.0], [-2.518, 5.036, 0.0], [0.0, 0.0, 0.0], [0.0, 2.518, 0.0], [0.0, 5.036, 0.0], [0.0, 7.553, 0.0], [2.518, 2.518, 0.0], [2.518, 5.036, 0.0], [-2.518, 3.777, 0.89], [-2.518, 6.294, 0.89], [0.0, 1.259, 0.89], [0.0, 3.777, 0.89], [0.0, 6.294, 0.89], [0.0, 8.812, 0.89], [2.518, 3.777, 0.89], [2.518, 6.294, 0.89], [-1.259, 1.259, 1.78], [-1.259, 3.777, 1.78], [-3.777, 3.777, 1.78], [1.259, 1.259, 1.78], [1.259, 3.777, 1.78], [1.259, 6.294, 1.78], [-1.259, 6.294, 1.78], [3.777, 3.777, 1.78], [-1.259, 2.518, 2.67], [-1.259, 5.036, 2.67], [-3.777, 5.036, 2.67], [1.259, 2.518, 2.67], [1.259, 5.036, 2.67], [1.259, 7.553, 2.67], [-1.259, 7.553, 2.67], [3.777, 5.036, 2.67], [0.0, 0.0, 3.561], [0.0, 2.518, 3.561], [-2.518, 2.518, 3.561], [-2.518, 5.036, 3.561], [2.518, 2.518, 3.561], [2.518, 5.036, 3.561], [0.0, 5.036, 3.561], [0.0, 7.553, 3.561], [-0.005, 6.293, 4.447], [-0.006, 3.778, 4.45], [-2.519, 6.296, 4.448], [0.003, 8.812, 4.45], [-0.002, 1.26, 4.45], [2.521, 3.778, 4.45], [-2.52, 3.777, 4.448], [2.519, 6.293, 4.449], [-1.264, 6.289, 5.336], [3.778, 6.294, 5.342], [-3.777, 3.767, 5.341], [3.775, 3.779, 5.341], [1.258, 3.774, 5.334], [1.261, 6.289, 5.335], [-1.26, 3.765, 5.345], [-3.782, 6.3, 5.342], [-1.256, 5.032, 6.218], [-1.269, 7.549, 6.216], [-1.25, 2.502, 6.242], [1.255, 7.544, 6.222], [1.264, 5.022, 6.228], [-3.784, 5.032, 6.213], [1.252, 2.529, 6.241], [3.768, 5.044, 6.237], [-0.017, 7.556, 7.082], [-2.524, 5.035, 7.079], [0.017, 5.024, 7.105], [-2.507, 2.506, 7.107], [-2.527, 7.548, 7.124], [5.03, 5.035, 7.119], [0.0, 2.505, 7.162], [2.511, 5.027, 7.152], [0.013, 6.288, 7.922], [-2.505, 3.77, 7.923], [-2.544, 6.276, 7.928], [-0.034, 8.802, 7.928], [2.511, 6.299, 8.0], [-0.004, 3.783, 7.999], [-0.002, 1.242, 8.021], [2.518, 3.765, 8.012], [1.219, 6.503, 9.257], [-1.298, 3.986, 9.256], [1.272, 8.774, 9.342], [-1.244, 6.257, 9.344], [-1.228, 8.76, 9.387], [-3.742, 6.24, 9.387], [3.736, 6.128, 9.638], [1.22, 3.608, 9.636], [-4.804, 4.793, 11.095], [-2.286, 7.31, 11.097], [1.698, 5.784, 11.229], [-0.819, 3.267, 11.228], [-3.107, 3.103, 11.31], [-0.589, 5.62, 11.311], [3.825, 6.204, 12.021], [1.307, 3.686, 12.023], [-1.099, 8.64, 12.563], [-3.618, 6.121, 12.565], [0.888, 6.66, 13.24], [-1.63, 4.141, 13.238], [-3.902, 3.893, 13.351], [-1.387, 6.411, 13.35], [2.458, 5.075, 13.53], [-0.062, 2.554, 13.53], [-2.377, 2.362, 14.739], [0.138, 4.877, 14.733], [-1.041, 8.58, 14.839], [-3.564, 6.058, 14.844], [-0.8, 0.778, 14.954], [1.723, 3.291, 14.939], [-3.87, 3.855, 15.66], [-1.356, 6.373, 15.656], [1.301, 6.237, 16.179], [-1.219, 3.719, 16.182], [3.255, 4.289, 16.971], [0.734, 1.766, 16.978], [-1.537, 1.521, 17.08], [0.99, 4.031, 17.045], [-0.196, 7.736, 17.12], [-2.715, 5.216, 17.13], [-0.016, -0.006, 18.406], [2.53, 2.512, 18.401], [1.325, 6.183, 18.471], [-1.165, 3.69, 18.476], [-3.457, 3.422, 18.596], [-0.932, 5.965, 18.564], [-1.507, 1.461, 19.382], [1.037, 3.987, 19.332]]}, "structure_relaxed_in_r2scan": {"lattice_angstrom": [[5.035, 5.035, 0.0], [-5.035, 5.035, 0.0], [-0.092, -3.581, 34.647]], "species": ["Si", "Si", "Si", "Si", "Ni", "Ni", "Ni", "Ni", "Ni", "Ni", "Ni", "Si", "Ni", "Si", "Si", "Si", "N", "N", "N", "N", "N", "N", "N", "N", "C", "C", "C", "C", "C", "C", "C", "C", "C", "C", "C", "C", "C", "C", "C", "C", "C", "C", "C", "C", "C", "C", "C", "C", "C", "C", "C", "C", "C", "C", "C", "C", "C", "C", "C", "C", "C", "C", "C", "C", "C", "C", "C", "C", "C", "C", "C", "C", "C", "C", "C", "C", "C", "C", "C", "C", "C", "C", "C", "C", "C", "C", "C", "C", "C", "C", "C", "C", "C", "C", "C", "C", "C", "C", "C", "C", "C", "C", "C", "C", "C", "C", "C", "C", "C", "C", "C", "C", "C", "C", "C", "C", "C", "C", "C", "C", "C", "C", "C", "C", "C", "C", "C", "C", "C", "C", "C", "C", "C", "C", "C", "C", "C", "C", "C", "C", "C", "C", "C", "C", "C", "C", "C", "C", "C", "C", "C", "C", "C", "C", "C", "C", "C", "C", "C", "C", "C", "C", "C", "C", "C", "C", "C", "C", "C", "C", "C", "C", "C", "C", "C", "C", "C", "C", "C", "C", "C", "C", "C", "C", "N", "N", "N", "N", "N", "N", "N", "N", "Si", "Si", "Ni", "Ni", "Si", "Si", "Ni", "Ni", "Ni", "Ni", "Ni", "Ni", "Si", "Si", "Si", "Si", "Si", "Si", "Si", "Si", "Ni", "Ni", "Ni", "Ni", "Ni", "Ni", "Ni", "Ni", "Si", "Si", "Si", "Si", "Si", "Si", "Si", "Si", "Ni", "Ni", "Ni", "Ni", "Ni", "Ni", "Ni", "Ni", "Si", "Si", "Si", "Si"], "cartesian_positions_angstrom": [[1.171, 5.041, -14.663], [-1.418, 2.579, -14.664], [3.167, 3.236, -14.037], [-4.542, 5.498, -14.029], [0.744, 2.928, -13.963], [3.339, 5.494, -13.886], [-0.234, 6.509, -13.801], [-2.943, 3.904, -13.702], [-2.645, 6.267, -13.358], [-1.289, 2.623, -12.279], [1.243, 5.075, -12.27], [1.239, 7.451, -12.091], [-1.241, 7.649, -12.007], [-1.423, 4.985, -11.983], [1.326, 2.653, -11.915], [3.819, 4.87, -11.877], [-0.031, 5.033, -10.691], [2.502, 7.543, -10.678], [0.012, 2.5, -10.677], [2.512, 5.025, -10.632], [0.046, 7.57, -10.625], [-5.026, 5.035, -10.621], [-2.526, 5.041, -10.591], [2.503, 2.54, -10.579], [-0.006, 3.776, -9.821], [0.0, 6.299, -9.812], [0.004, 1.239, -9.81], [2.519, 6.297, -9.812], [-2.526, 3.793, -9.803], [0.018, 8.829, -9.785], [-2.524, 6.272, -9.772], [2.514, 3.783, -9.756], [-1.259, 3.763, -8.915], [-1.257, 1.267, -8.914], [1.258, 6.289, -8.915], [-1.257, 6.298, -8.902], [-3.78, 6.29, -8.898], [-3.771, 3.78, -8.898], [1.25, 3.785, -8.901], [-1.254, 8.814, -8.89], [3.78, 5.041, -8.014], [-1.258, 2.515, -8.018], [1.251, 2.517, -8.015], [-1.255, 5.033, -8.02], [1.255, 7.553, -8.019], [1.254, 5.038, -8.013], [-3.778, 5.035, -8.007], [-1.256, 7.554, -8.01], [-2.519, 2.52, -7.128], [2.518, 5.035, -7.125], [-0.002, 2.518, -7.123], [-2.517, 5.034, -7.124], [-0.001, 10.077, -7.118], [-0.002, 5.038, -7.122], [-0.001, 7.554, -7.12], [2.516, 2.516, -7.124], [-2.52, 3.777, -6.231], [0.002, 3.777, -6.233], [2.519, 6.295, -6.237], [-2.52, 6.294, -6.233], [0.0, 6.296, -6.23], [0.0, 8.814, -6.233], [-0.0, 1.263, -6.228], [2.518, 3.774, -6.233], [1.262, 6.294, -5.344], [1.26, 3.776, -5.341], [3.775, 6.296, -5.341], [-1.258, 8.812, -5.341], [-1.257, 3.776, -5.344], [1.259, 1.26, -5.34], [-1.261, 6.294, -5.344], [-3.78, 3.778, -5.34], [-1.259, 2.52, -4.451], [1.259, 7.552, -4.452], [-1.259, 5.036, -4.453], [1.259, 5.035, -4.452], [3.776, 5.036, -4.451], [-3.776, 5.037, -4.45], [-1.259, 7.552, -4.452], [1.259, 2.518, -4.45], [0.0, 0.0, -3.561], [0.0, 2.518, -3.561], [-2.518, 2.518, -3.561], [-2.518, 5.036, -3.561], [2.518, 2.518, -3.561], [2.518, 5.036, -3.561], [0.0, 5.036, -3.561], [0.0, 7.553, -3.561], [0.0, 1.259, -2.67], [0.0, 3.777, -2.67], [-2.518, 3.777, -2.67], [-2.518, 6.294, -2.67], [2.518, 3.777, -2.67], [2.518, 6.294, -2.67], [0.0, 6.294, -2.67], [0.0, 8.812, -2.67], [-3.777, 3.777, -1.78], [1.259, 1.259, -1.78], [-1.259, 1.259, -1.78], [-1.259, 3.777, -1.78], [-1.259, 6.294, -1.78], [3.777, 3.777, -1.78], [1.259, 3.777, -1.78], [1.259, 6.294, -1.78], [-3.777, 5.036, -0.89], [1.259, 2.518, -0.89], [-1.259, 2.518, -0.89], [-1.259, 5.036, -0.89], [-1.259, 7.553, -0.89], [3.777, 5.036, -0.89], [1.259, 5.036, -0.89], [1.259, 7.553, -0.89], [-2.518, 2.518, 0.0], [-2.518, 5.036, 0.0], [0.0, 0.0, 0.0], [0.0, 2.518, 0.0], [0.0, 5.036, 0.0], [0.0, 7.553, 0.0], [2.518, 2.518, 0.0], [2.518, 5.036, 0.0], [-2.518, 3.777, 0.89], [-2.518, 6.294, 0.89], [0.0, 1.259, 0.89], [0.0, 3.777, 0.89], [0.0, 6.294, 0.89], [0.0, 8.812, 0.89], [2.518, 3.777, 0.89], [2.518, 6.294, 0.89], [-1.259, 1.259, 1.78], [-1.259, 3.777, 1.78], [-3.777, 3.777, 1.78], [1.259, 1.259, 1.78], [1.259, 3.777, 1.78], [1.259, 6.294, 1.78], [-1.259, 6.294, 1.78], [3.777, 3.777, 1.78], [-1.259, 2.518, 2.67], [-1.259, 5.036, 2.67], [-3.777, 5.036, 2.67], [1.259, 2.518, 2.67], [1.259, 5.036, 2.67], [1.259, 7.553, 2.67], [-1.259, 7.553, 2.67], [3.777, 5.036, 2.67], [0.0, 0.0, 3.561], [0.0, 2.518, 3.561], [-2.518, 2.518, 3.561], [-2.518, 5.036, 3.561], [2.518, 2.518, 3.561], [2.518, 5.036, 3.561], [0.0, 5.036, 3.561], [0.0, 7.553, 3.561], [0.002, 6.294, 4.448], [-0.001, 3.776, 4.451], [-2.521, 6.295, 4.448], [-0.003, 8.813, 4.449], [-0.002, 1.26, 4.453], [2.515, 3.778, 4.453], [-2.516, 3.777, 4.447], [2.518, 6.293, 4.45], [-1.26, 6.294, 5.332], [3.775, 6.293, 5.345], [-3.776, 3.778, 5.331], [3.772, 3.78, 5.344], [1.256, 3.772, 5.345], [1.264, 6.292, 5.34], [-1.256, 3.772, 5.341], [-3.781, 6.298, 5.344], [-1.254, 5.035, 6.219], [-1.265, 7.552, 6.221], [-1.247, 2.509, 6.24], [1.262, 7.555, 6.219], [1.268, 5.026, 6.235], [-3.785, 5.035, 6.222], [1.254, 2.524, 6.247], [3.771, 5.044, 6.245], [-0.003, 7.56, 7.09], [-2.522, 5.042, 7.089], [0.016, 5.028, 7.112], [-2.502, 2.511, 7.113], [-2.524, 7.552, 7.134], [5.026, 5.034, 7.133], [-0.0, 2.51, 7.163], [2.515, 5.028, 7.16], [0.023, 6.294, 7.918], [-2.495, 3.777, 7.921], [-2.551, 6.281, 7.926], [-0.033, 8.799, 7.924], [2.515, 6.303, 7.995], [-0.003, 3.786, 7.996], [0.0, 1.248, 8.025], [2.522, 3.767, 8.024], [1.208, 6.492, 9.275], [-1.307, 3.98, 9.277], [1.266, 8.786, 9.332], [-1.249, 6.273, 9.332], [-1.202, 8.719, 9.395], [-3.721, 6.206, 9.397], [3.767, 6.098, 9.632], [1.248, 3.585, 9.632], [-4.81, 4.764, 11.127], [-2.301, 7.283, 11.129], [1.73, 5.777, 11.236], [-0.788, 3.259, 11.239], [-3.098, 3.081, 11.283], [-0.585, 5.596, 11.282], [3.848, 6.205, 12.015], [1.323, 3.689, 12.017], [-1.117, 8.638, 12.561], [-3.636, 6.119, 12.563], [0.895, 6.643, 13.227], [-1.622, 4.129, 13.225], [-3.894, 3.868, 13.359], [-1.375, 6.392, 13.361], [2.462, 5.082, 13.557], [-0.059, 2.56, 13.559], [-2.403, 2.393, 14.791], [0.115, 4.905, 14.787], [-1.07, 8.613, 14.859], [-3.589, 6.094, 14.86], [-0.823, 0.809, 14.995], [1.698, 3.323, 14.986], [-3.9, 3.897, 15.665], [-1.376, 6.413, 15.665], [1.252, 6.289, 16.254], [-1.272, 3.775, 16.265], [3.21, 4.346, 16.972], [0.687, 1.821, 16.98], [-1.576, 1.577, 17.11], [0.944, 4.081, 17.08], [-0.242, 7.808, 17.156], [-2.769, 5.282, 17.154], [-0.084, 0.08, 18.444], [2.446, 2.597, 18.432], [1.248, 6.276, 18.54], [-1.256, 3.787, 18.571], [-3.533, 3.522, 18.701], [-1.023, 6.059, 18.658], [-1.569, 1.552, 19.414], [0.965, 4.069, 19.368]]}}, {"contact_face": "(001)", "contact_strains_percent": [0.3, -1.4], "area_angstrom2": 50.7, "formula": "C160N16Ni24Si30", "electron_barrier_eV": 3.22, "hole_barrier_eV": 2.08, "interface_energy_J_per_m2": 3.32, "k_mesh": [6, 4, 1], "largest_force_eV_per_angstrom": 0.197, "relaxation_settled": true, "thickest_mixed_layer_angstrom": 0.0, "contact_atoms": 54, "contact_atoms_over_3.6_angstrom_from_the_semiconductors": 42, "structure_from_the_learned_potential": {"lattice_angstrom": [[5.035, 0.0, 0.0], [0.0, 10.071, 0.0], [1.327, 4.674, 33.191]], "species": ["Si", "Si", "Si", "Ni", "Ni", "Ni", "Ni", "Ni", "Ni", "Si", "Si", "Si", "Si", "Si", "Si", "N", "N", "N", "N", "N", "N", "N", "N", "C", "C", "C", "C", "C", "C", "C", "C", "C", "C", "C", "C", "C", "C", "C", "C", "C", "C", "C", "C", "C", "C", "C", "C", "C", "C", "C", "C", "C", "C", "C", "C", "C", "C", "C", "C", "C", "C", "C", "C", "C", "C", "C", "C", "C", "C", "C", "C", "C", "C", "C", "C", "C", "C", "C", "C", "C", "C", "C", "C", "C", "C", "C", "C", "C", "C", "C", "C", "C", "C", "C", "C", "C", "C", "C", "C", "C", "C", "C", "C", "C", "C", "C", "C", "C", "C", "C", "C", "C", "C", "C", "C", "C", "C", "C", "C", "C", "C", "C", "C", "C", "C", "C", "C", "C", "C", "C", "C", "C", "C", "C", "C", "C", "C", "C", "C", "C", "C", "C", "C", "C", "C", "C", "C", "C", "C", "C", "C", "C", "C", "C", "C", "C", "C", "C", "C", "C", "C", "C", "C", "C", "C", "C", "C", "C", "C", "C", "C", "C", "C", "C", "C", "C", "C", "C", "C", "C", "C", "C", "C", "N", "N", "N", "N", "N", "N", "N", "N", "Si", "Si", "Si", "Si", "Si", "Si", "Ni", "Ni", "Ni", "Ni", "Ni", "Ni", "Si", "Si", "Si", "Si", "Si", "Si", "Ni", "Ni", "Ni", "Ni", "Ni", "Ni", "Si", "Si", "Si", "Si", "Si", "Si", "Ni", "Ni", "Ni", "Ni", "Ni", "Ni", "Si", "Si", "Si"], "cartesian_positions_angstrom": [[1.015, 3.987, -12.075], [0.836, 7.276, -11.99], [0.885, 0.694, -11.857], [2.46, 5.917, -11.128], [2.484, 2.166, -11.119], [2.484, 8.959, -11.076], [4.94, 8.986, -10.836], [4.934, 5.391, -10.746], [4.954, 2.556, -10.747], [3.814, 7.279, -9.806], [3.731, 0.506, -9.782], [1.382, 3.4, -9.336], [1.289, 6.192, -9.279], [3.706, 3.712, -9.25], [1.286, 9.035, -9.242], [1.274, 7.572, -8.056], [3.778, 7.552, -8.001], [3.755, 0.047, -8.001], [1.274, 5.014, -7.971], [3.766, 5.007, -7.948], [1.261, 0.047, -7.939], [3.777, 2.516, -7.902], [1.267, 2.491, -7.872], [4.999, 7.562, -7.164], [2.559, 7.562, -7.164], [5.015, 0.027, -7.149], [5.007, 5.008, -7.122], [2.527, 0.032, -7.136], [2.546, 5.004, -7.101], [-0.004, 2.504, -7.093], [2.527, 2.508, -7.074], [5.036, 6.291, -6.258], [5.024, 8.824, -6.253], [2.514, 6.292, -6.253], [2.526, 8.822, -6.249], [5.032, 1.256, -6.208], [0.007, 3.765, -6.206], [2.523, 1.257, -6.2], [2.515, 3.765, -6.191], [1.256, 6.292, -5.36], [1.26, 8.811, -5.361], [3.774, 6.291, -5.359], [3.776, 8.802, -5.35], [3.777, 1.252, -5.323], [1.26, 1.254, -5.325], [3.781, 3.777, -5.326], [1.257, 3.781, -5.323], [1.257, 7.549, -4.461], [1.257, -0.005, -4.45], [3.778, -0.007, -4.448], [3.778, 7.543, -4.457], [3.778, 5.034, -4.448], [1.258, 5.038, -4.445], [3.779, 2.518, -4.441], [1.257, 2.519, -4.442], [2.518, 7.553, -3.561], [2.518, 0.0, -3.561], [2.518, 2.518, -3.561], [2.518, 5.036, -3.561], [0.0, 7.553, -3.561], [0.0, 0.0, -3.561], [0.0, 2.518, -3.561], [5.036, 5.036, -3.561], [2.518, 8.812, -2.67], [2.518, 1.259, -2.67], [2.518, 3.777, -2.67], [2.518, 6.294, -2.67], [0.0, 8.812, -2.67], [0.0, 1.259, -2.67], [5.036, 3.777, -2.67], [5.036, 6.294, -2.67], [3.777, 6.294, -1.78], [3.777, 8.812, -1.78], [3.777, 1.259, -1.78], [3.777, 3.777, -1.78], [1.259, 6.294, -1.78], [1.259, 8.812, -1.78], [1.259, 1.259, -1.78], [1.259, 3.777, -1.78], [3.777, 7.553, -0.89], [3.777, 10.071, -0.89], [3.777, 2.518, -0.89], [3.777, 5.036, -0.89], [1.259, 7.553, -0.89], [1.259, 10.071, -0.89], [1.259, 2.518, -0.89], [1.259, 5.036, -0.89], [0.0, 5.036, 0.0], [0.0, 7.553, 0.0], [0.0, 0.0, 0.0], [0.0, 2.518, 0.0], [2.518, 5.036, 0.0], [2.518, 7.553, 0.0], [2.518, 0.0, 0.0], [2.518, 2.518, 0.0], [0.0, 6.294, 0.89], [0.0, 8.812, 0.89], [0.0, 1.259, 0.89], [5.036, 3.777, 0.89], [2.518, 6.294, 0.89], [2.518, 8.812, 0.89], [2.518, 1.259, 0.89], [2.518, 3.777, 0.89], [1.259, 3.777, 1.78], [1.259, 6.294, 1.78], [1.259, 8.812, 1.78], [1.259, 1.259, 1.78], [3.777, 3.777, 1.78], [3.777, 6.294, 1.78], [3.777, 8.812, 1.78], [3.777, 1.259, 1.78], [1.259, 5.036, 2.67], [1.259, 7.553, 2.67], [1.259, 0.0, 2.67], [1.259, 2.518, 2.67], [3.777, 5.036, 2.67], [3.777, 7.553, 2.67], [3.777, 0.0, 2.67], [3.777, 2.518, 2.67], [2.518, 2.518, 3.561], [2.518, 5.036, 3.561], [2.518, 7.553, 3.561], [2.518, 0.0, 3.561], [5.036, 2.518, 3.561], [5.036, 5.036, 3.561], [5.036, 7.553, 3.561], [0.0, 0.0, 3.561], [0.001, 3.776, 4.448], [2.518, 6.298, 4.449], [2.515, 3.774, 4.45], [2.516, 8.814, 4.451], [-0.002, 6.297, 4.45], [-0.001, 8.813, 4.453], [-0.002, 1.256, 4.452], [2.516, 1.256, 4.45], [3.777, 3.77, 5.331], [1.257, 3.772, 5.335], [3.776, 6.3, 5.337], [1.258, 6.298, 5.337], [3.774, 8.818, 5.339], [1.259, 8.812, 5.338], [3.774, 1.254, 5.34], [1.258, 1.25, 5.337], [1.258, 5.035, 6.216], [3.779, 5.035, 6.213], [3.775, 2.51, 6.226], [1.257, 2.506, 6.222], [3.778, 7.563, 6.227], [1.256, 7.562, 6.229], [3.775, 10.069, 6.24], [1.258, 10.065, 6.237], [0.002, 5.035, 7.1], [2.518, 5.035, 7.097], [2.517, 7.561, 7.114], [-0.0, 2.51, 7.113], [2.513, 2.514, 7.113], [-0.0, 7.556, 7.12], [2.515, -0.003, 7.132], [0.0, 10.068, 7.136], [2.515, 6.299, 7.985], [-0.002, 3.774, 7.981], [5.036, 6.296, 7.99], [2.511, 3.775, 7.983], [2.518, 8.814, 8.024], [-0.005, 1.256, 8.028], [2.513, 1.255, 8.019], [0.003, 8.807, 8.035], [3.772, 6.291, 8.861], [3.775, 3.777, 8.849], [1.263, 6.297, 8.872], [1.249, 3.782, 8.86], [3.77, 8.802, 8.919], [3.77, 1.258, 8.917], [1.271, 8.802, 8.926], [1.254, 1.262, 8.923], [3.768, 5.037, 9.727], [1.256, 5.043, 9.744], [3.742, 2.545, 9.765], [3.769, 7.518, 9.798], [1.282, 2.546, 9.783], [1.282, 7.526, 9.813], [3.734, 10.066, 9.832], [1.297, 10.066, 9.834], [5.025, 5.06, 10.527], [2.513, 5.03, 10.546], [5.036, 7.51, 10.598], [2.522, 2.55, 10.61], [5.016, 2.552, 10.639], [2.541, 7.502, 10.658], [2.517, 10.08, 10.669], [5.018, 10.056, 10.723], [2.588, 3.846, 11.905], [5.006, 8.589, 11.907], [5.008, 1.364, 11.944], [4.905, 4.159, 11.995], [2.569, 7.06, 12.442], [2.476, 0.284, 12.473], [1.34, 4.994, 13.404], [1.358, 2.165, 13.41], [1.355, 8.64, 13.498], [3.81, 8.681, 13.74], [3.808, 5.402, 13.778], [3.833, 1.637, 13.788], [0.373, 6.859, 14.516], [0.421, 0.282, 14.655], [0.245, 3.572, 14.74], [2.26, 8.625, 15.568], [2.266, 1.955, 15.53], [2.243, 5.25, 15.503], [3.767, 0.252, 16.164], [3.723, 3.621, 16.283], [3.775, 6.924, 16.145], [1.258, 0.274, 16.828], [1.235, 3.606, 16.891], [1.251, 6.915, 16.786], [4.761, 8.621, 17.372], [4.716, 1.918, 17.487], [4.732, 5.294, 17.507], [2.905, 0.241, 18.369], [2.861, 3.609, 18.482], [2.887, 6.936, 18.345], [1.352, 8.625, 18.963], [1.327, 1.886, 19.027], [1.334, 5.313, 19.066], [3.898, 8.606, 19.571], [3.853, 1.906, 19.688], [3.847, 5.307, 19.706], [0.318, 0.205, 20.324], [0.321, 3.605, 20.285], [0.343, 6.979, 20.346]]}, "structure_relaxed_in_r2scan": {"lattice_angstrom": [[5.035, 0.0, 0.0], [0.0, 10.071, 0.0], [1.379, 4.639, 33.265]], "species": ["Si", "Si", "Si", "Ni", "Ni", "Ni", "Ni", "Ni", "Ni", "Si", "Si", "Si", "Si", "Si", "Si", "N", "N", "N", "N", "N", "N", "N", "N", "C", "C", "C", "C", "C", "C", "C", "C", "C", "C", "C", "C", "C", "C", "C", "C", "C", "C", "C", "C", "C", "C", "C", "C", "C", "C", "C", "C", "C", "C", "C", "C", "C", "C", "C", "C", "C", "C", "C", "C", "C", "C", "C", "C", "C", "C", "C", "C", "C", "C", "C", "C", "C", "C", "C", "C", "C", "C", "C", "C", "C", "C", "C", "C", "C", "C", "C", "C", "C", "C", "C", "C", "C", "C", "C", "C", "C", "C", "C", "C", "C", "C", "C", "C", "C", "C", "C", "C", "C", "C", "C", "C", "C", "C", "C", "C", "C", "C", "C", "C", "C", "C", "C", "C", "C", "C", "C", "C", "C", "C", "C", "C", "C", "C", "C", "C", "C", "C", "C", "C", "C", "C", "C", "C", "C", "C", "C", "C", "C", "C", "C", "C", "C", "C", "C", "C", "C", "C", "C", "C", "C", "C", "C", "C", "C", "C", "C", "C", "C", "C", "C", "C", "C", "C", "C", "C", "C", "C", "C", "C", "N", "N", "N", "N", "N", "N", "N", "N", "Si", "Si", "Si", "Si", "Si", "Si", "Ni", "Ni", "Ni", "Ni", "Ni", "Ni", "Si", "Si", "Si", "Si", "Si", "Si", "Ni", "Ni", "Ni", "Ni", "Ni", "Ni", "Si", "Si", "Si", "Si", "Si", "Si", "Ni", "Ni", "Ni", "Ni", "Ni", "Ni", "Si", "Si", "Si"], "cartesian_positions_angstrom": [[0.974, 4.01, -12.092], [0.806, 7.329, -12.058], [0.883, 0.718, -11.922], [2.458, 6.058, -11.132], [2.464, 2.155, -11.139], [2.476, 8.899, -11.112], [4.933, 9.026, -10.86], [4.943, 5.521, -10.81], [4.944, 2.55, -10.754], [3.831, 7.31, -9.794], [3.674, 0.47, -9.756], [1.401, 3.343, -9.346], [1.285, 6.194, -9.28], [3.707, 3.721, -9.239], [1.278, 9.076, -9.264], [1.276, 7.57, -8.063], [3.776, 7.547, -8.002], [3.747, 0.031, -7.987], [1.268, 5.003, -7.973], [3.775, 5.01, -7.952], [1.258, 0.031, -7.916], [3.776, 2.522, -7.906], [1.275, 2.492, -7.867], [5.001, 7.555, -7.169], [2.558, 7.552, -7.166], [5.015, 0.025, -7.143], [5.01, 5.019, -7.123], [2.523, 0.031, -7.126], [2.547, 5.013, -7.108], [-0.001, 2.513, -7.093], [2.529, 2.511, -7.068], [5.038, 6.294, -6.255], [5.025, 8.814, -6.262], [2.518, 6.293, -6.247], [2.522, 8.814, -6.254], [5.028, 1.259, -6.22], [0.006, 3.778, -6.21], [2.522, 1.261, -6.204], [2.518, 3.776, -6.197], [1.258, 6.296, -5.354], [1.257, 8.812, -5.364], [3.779, 6.297, -5.351], [3.776, 8.806, -5.356], [3.778, 1.252, -5.33], [1.256, 1.255, -5.334], [3.78, 3.777, -5.325], [1.258, 3.777, -5.325], [1.258, 7.556, -4.461], [1.257, -0.002, -4.454], [3.777, -0.005, -4.45], [3.776, 7.554, -4.456], [3.779, 5.035, -4.449], [1.258, 5.036, -4.449], [3.778, 2.514, -4.442], [1.258, 2.515, -4.442], [2.518, 7.553, -3.561], [2.518, 0.0, -3.561], [2.518, 2.518, -3.561], [2.518, 5.036, -3.561], [0.0, 7.553, -3.561], [0.0, 0.0, -3.561], [0.0, 2.518, -3.561], [5.036, 5.036, -3.561], [2.518, 8.812, -2.67], [2.518, 1.259, -2.67], [2.518, 3.777, -2.67], [2.518, 6.294, -2.67], [0.0, 8.812, -2.67], [0.0, 1.259, -2.67], [5.036, 3.777, -2.67], [5.036, 6.294, -2.67], [3.777, 6.294, -1.78], [3.777, 8.812, -1.78], [3.777, 1.259, -1.78], [3.777, 3.777, -1.78], [1.259, 6.294, -1.78], [1.259, 8.812, -1.78], [1.259, 1.259, -1.78], [1.259, 3.777, -1.78], [3.777, 7.553, -0.89], [3.777, 10.071, -0.89], [3.777, 2.518, -0.89], [3.777, 5.036, -0.89], [1.259, 7.553, -0.89], [1.259, 10.071, -0.89], [1.259, 2.518, -0.89], [1.259, 5.036, -0.89], [0.0, 5.036, 0.0], [0.0, 7.553, 0.0], [0.0, 0.0, 0.0], [0.0, 2.518, 0.0], [2.518, 5.036, 0.0], [2.518, 7.553, 0.0], [2.518, 0.0, 0.0], [2.518, 2.518, 0.0], [0.0, 6.294, 0.89], [0.0, 8.812, 0.89], [0.0, 1.259, 0.89], [5.036, 3.777, 0.89], [2.518, 6.294, 0.89], [2.518, 8.812, 0.89], [2.518, 1.259, 0.89], [2.518, 3.777, 0.89], [1.259, 3.777, 1.78], [1.259, 6.294, 1.78], [1.259, 8.812, 1.78], [1.259, 1.259, 1.78], [3.777, 3.777, 1.78], [3.777, 6.294, 1.78], [3.777, 8.812, 1.78], [3.777, 1.259, 1.78], [1.259, 5.036, 2.67], [1.259, 7.553, 2.67], [1.259, 0.0, 2.67], [1.259, 2.518, 2.67], [3.777, 5.036, 2.67], [3.777, 7.553, 2.67], [3.777, 0.0, 2.67], [3.777, 2.518, 2.67], [2.518, 2.518, 3.561], [2.518, 5.036, 3.561], [2.518, 7.553, 3.561], [2.518, 0.0, 3.561], [5.036, 2.518, 3.561], [5.036, 5.036, 3.561], [5.036, 7.553, 3.561], [0.0, 0.0, 3.561], [0.001, 3.774, 4.449], [2.518, 6.297, 4.449], [2.518, 3.775, 4.449], [2.518, 8.814, 4.452], [0.0, 6.297, 4.449], [-0.0, 8.814, 4.451], [-0.001, 1.256, 4.45], [2.518, 1.256, 4.451], [3.777, 3.776, 5.338], [1.259, 3.776, 5.338], [3.777, 6.297, 5.339], [1.259, 6.298, 5.338], [3.778, 8.817, 5.344], [1.259, 8.816, 5.342], [3.777, 1.256, 5.342], [1.257, 1.255, 5.34], [1.259, 5.037, 6.223], [3.776, 5.037, 6.223], [3.776, 2.511, 6.228], [1.258, 2.51, 6.226], [3.778, 7.56, 6.231], [1.257, 7.562, 6.23], [3.777, 10.072, 6.241], [1.258, 10.072, 6.24], [0.001, 5.036, 7.108], [2.516, 5.034, 7.107], [2.516, 7.562, 7.117], [0.0, 2.512, 7.115], [2.515, 2.512, 7.115], [0.002, 7.56, 7.124], [2.517, 0.002, 7.132], [0.0, 10.072, 7.138], [2.517, 6.301, 7.991], [0.001, 3.772, 7.99], [5.036, 6.299, 7.999], [2.514, 3.771, 7.992], [2.519, 8.818, 8.027], [0.0, 1.259, 8.033], [2.516, 1.257, 8.026], [0.001, 8.814, 8.037], [3.77, 6.295, 8.87], [3.778, 3.784, 8.863], [1.268, 6.296, 8.882], [1.252, 3.784, 8.875], [3.771, 8.809, 8.926], [3.774, 1.262, 8.925], [1.27, 8.807, 8.932], [1.258, 1.26, 8.93], [3.767, 5.048, 9.736], [1.261, 5.047, 9.76], [3.75, 2.548, 9.775], [3.77, 7.522, 9.797], [1.283, 2.54, 9.787], [1.278, 7.526, 9.813], [3.738, 10.07, 9.839], [1.295, 10.066, 9.84], [5.022, 5.067, 10.535], [2.519, 5.037, 10.573], [5.035, 7.52, 10.589], [2.518, 2.548, 10.614], [5.027, 2.551, 10.644], [2.546, 7.52, 10.659], [2.519, 10.08, 10.673], [5.021, 10.056, 10.735], [2.588, 3.837, 11.905], [5.016, 8.548, 11.935], [5.01, 1.361, 11.952], [4.896, 4.208, 12.009], [2.619, 7.085, 12.428], [2.465, 0.247, 12.466], [1.349, 5.006, 13.42], [1.352, 2.039, 13.477], [1.361, 8.604, 13.53], [3.818, 8.728, 13.783], [3.829, 5.398, 13.804], [3.838, 1.508, 13.805], [0.374, 6.838, 14.586], [0.452, 0.23, 14.727], [0.285, 3.548, 14.76], [2.245, 8.592, 15.602], [2.3, 1.92, 15.564], [2.286, 5.235, 15.531], [3.787, 0.201, 16.21], [3.761, 3.599, 16.295], [3.796, 6.943, 16.206], [1.285, 0.243, 16.9], [1.268, 3.576, 16.905], [1.284, 6.888, 16.848], [4.777, 8.596, 17.454], [4.733, 1.894, 17.506], [4.744, 5.275, 17.523], [2.94, 0.231, 18.429], [2.896, 3.6, 18.478], [2.927, 6.921, 18.407], [1.368, 8.622, 19.028], [1.351, 1.883, 19.035], [1.351, 5.306, 19.083], [3.911, 8.593, 19.635], [3.886, 1.925, 19.725], [3.876, 5.255, 19.724], [0.333, 0.205, 20.372], [0.391, 3.605, 20.334], [0.352, 6.96, 20.4]]}}], "notes_on_the_results": {"notes": ["the search could add or remove atoms at the chemical potentials given, as if from a reservoir, and the interface energy includes what that gained; had the two crystals been their only source, with pure elements left over, the same cells would give 3.46 J/m², or less if those elements reacted in turn"]}, "run_times": ["structure search with the learned potential PET-MAD, 2 runs (230 to 240 atoms): 1,318 to 1,545 s each on 16 vCPUs (AMD EPYC, Intel Xeon).", "r²SCAN relaxation in our DFT code, 2 runs (230 to 240 atoms): 375 to 592 s each on 16 vCPUs (AMD EPYC).", "r²SCAN single point in our DFT code, 2 runs (230 to 240 atoms): 2,016 to 2,082 s each on 16 vCPUs (Intel Xeon)."]}